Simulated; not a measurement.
{"formula": "CaZn2WN4", "space_group": "Pmn2_1", "property": "refractive index and optical absorption", "method": {"name": "r²SCAN by independent particles, moved to HSE06's gap, without excitons, local fields, phonons or spin–orbit coupling", "program": "dft", "known_error": "In our tests on 54 crystals with direct gaps over 1.2 eV, it missed the refractive index measured below the gap by 3% on average, while Abbe numbers were about a quarter too high, and absorption near the edge was often only half the measured."}, "notes": ["The onsets share the error of HSE06's gap. In our tests on 150 semiconductors to which it gave 1 to 4 eV, HSE06 missed the measured gap by 0.3 eV on average, and was up to about 1 eV too narrow in ionic ones.", "Coordinates of k are in the reciprocal axes of the conventional cell.", "The remaining notes are on the crystal's structure and ground state.", "The gap in r²SCAN is typically 20 to 30% too narrow, by our tests."], "values": {"refractive_index_at_long_wavelengths": 2.4, "electronic_permittivity": 5.75, "refractive_index_at_589_nm": 2.5, "refractive_index_at_589_nm_by_polarisation": {"along a": 2.49, "along b": 2.5, "along c": 2.51}, "birefringence_at_long_wavelengths": 0.016, "birefringence_at_589_nm": 0.025, "abbe_number": 18, "onset_of_direct_absorption_at_1_per_μm_eV": 4.0, "onset_above_band_gap_eV": 0.53, "onset_of_direct_absorption_at_10_per_μm_eV": 4.07, "direct_absorption_at_589_nm_per_μm": 0, "efficiency_of_an_ideal_solar_cell_0.5_μm_thick_by_direct_absorption_percent": 0.0}, "structure": {"cell": {"a": 7.142, "b": 5.632, "c": 5.36}, "sites": [["Ca", "2a", 0, 0.1861, 0], ["Zn", "4b", 0.2472, 0.3262, 0.4836], ["W", "2a", 0, 0.8096, 0.4788], ["N", "2a", 0, 0.1388, 0.5475], ["N", "2a", 0, 0.7783, 0.1318], ["N", "4b", 0.2107, 0.6621, 0.6099]], "relaxed_in": "r²SCAN", "starting_structure": "a calculated one from the Alexandria database"}, "ground_state": {"method": "r²SCAN", "program": "dft", "energy_above_hull_meV_per_atom": 4, "magnetic_order": "none"}, "notes_on_the_results": {"notes": ["Every transition is moved up by 0.85 eV, which makes the least direct gap 4.00 eV, as in HSE06. The band gap in HSE06 is 3.47 eV, and without phonons nothing is absorbed between the two.", "The transition across r²SCAN's least direct gap, at a point near k = (0.38, 0.44, 0.44), is allowed: its Kane energy 2|p|²/m is 1.07 eV, as a mean over polarisations (0.98 along a, 0.94 along b and 1.3 along c). That is summed over the 2 transitions within about 0.03 eV of the lowest. Another strong transition lies only 0.12 eV higher, and isn't counted.", "Up to 11 eV, the mean ε₂, smoothed, has peaks of 5.5 at 4.4 eV, 7.0 at 5.2 eV, 7.3 at 5.8 eV and 8.0 at 7.7 eV."]}, "run_times": {"this_property": ["HSE06 single point with band energies (16 atoms, 54 k-points, bands at 8 k-points): 50 s on 16 vCPUs (AMD EPYC).", "r²SCAN single point with independent-particle optics, 2 runs (16 atoms, 72 k-points): 42 s (1 k-point for the optics, 46 empty bands) and 15 min (68 empty bands) on 4 vCPUs (AMD EPYC).", "Together these used 76 vCPU-minutes."]}}